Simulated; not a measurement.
{"formula": "Sc3Ag4Ga2", "space_group": "C2/m", "property": "optical response and colour of a metal", "method": {"name": "r²SCAN", "program": "our DFT code", "known_error": "In our tests on 21 metals, its reflectance near 633 nm missed the measured one by 4 percentage points in the median, but by 19 to 28 in copper, TiN and AuAl₂, and in an earlier test by 38 in VN."}, "notes": ["The spectrum is that of independent particles, without local fields or spin–orbit coupling. The free electrons' damping isn't calculated, but taken as 0.1 eV. The transitions between bands are smeared by 0.1 eV, and their lifetimes, which would smooth peaks and dips, are left out.", "A reflectance is a flat surface's at normal incidence, and the colour is that of its mirror reflection in daylight. They and ε are means over polarisations. The film is free-standing and has that mean ε, and the sunlight is AM1.5G. The sphere is far smaller than the wavelength, and a value for a range is a mean over photon energy.", "r²SCAN puts the filled d bands of Ag too high, so any transitions from them begin too low, in a true metal by some tenths of an eV.", "The lowest plasmon is taken as the first energy at which ε₁ rises through zero with an ε₂ under 2, or under 5 if that zero is sharp. The strongest peak of energy loss can lie far higher. Over 8 eV ε₁ often grazes zero, so the plasmon can be many eV wide, and another zero could have counted. Its energy hasn't been tested against measurement."], "structure": {"cell": {"a": 10.097, "b": 4.512, "c": 8.481, "beta": 119.64}, "sites": [["Sc", "2a", 0, 0, 0], ["Sc", "4i", 0.3362, 0, 0.3309], ["Ag", "4i", 0.0651, 0, 0.3928], ["Ag", "4i", 0.2848, 0, 0.9416], ["Ga", "4i", 0.387, 0, 0.7177]], "relaxed_in": "r²SCAN", "starting_structure": "a calculated one from the Alexandria database"}, "values": {"unscreened_plasma_energy_of_free_electrons_eV": 4.11, "least_unscreened_plasma_energy_over_polarisations_eV": 3.4, "polarisation_of_plasmon_and_onset": "in the direction in which the crystal conducts best", "lowest_plasmon_eV": 11.99, "interband_onset_eV": null, "reflectance_percent": {"450 nm": 44, "550 nm": 50, "633 nm": 55, "650 nm": 55}, "permittivity_at_633_nm": {"ε1": -4.8, "ε2": 13}, "interband_ε2": {"0.5 eV": 70, "0.75 eV": 41, "1 eV": 31, "1.25 eV": 24, "1.5 eV": 18, "2 eV": 13, "3 eV": 8.8, "5 eV": 7.5}, "plasmonic_quality_−ε1/ε2_at_633_nm": 0.36, "colour_CIELAB": {"L*": 77, "a*": 1, "b*": 7, "C*": 7}, "sunlight_absorbed_by_an_opaque_piece_percent": 40, "daylight_through_a_10_nm_film_percent": 36, "width_of_hyperbolic_range_eV": 0.0, "absorption_of_a_small_sphere_in_water_um2_per_um3": {"400 to 700 nm": 23, "700 to 1350 nm": 6.3}, "mean_interband_ε2_from_800_to_2500_nm": 34}, "ground_state": {"method": "r²SCAN", "program": "our DFT code", "energy_above_hull_meV_per_atom": 67, "magnetic_order": "none"}, "repeats": [{"of": "a metal's optical spectrum", "report": ["Where the record gives no value, any figure that this repeat has for it isn't a value either.", "Optical spectrum by independent particles, in VASP with r²SCAN, on the structure that r²SCAN relaxed in our DFT code, without local fields or spin–orbit coupling. It takes from our DFT code what the highest bands add to ε₁. The free electrons' damping isn't calculated, but taken as 0.1 eV. VASP smears the transitions by 0.25 eV, against 0.1 in our DFT code, so more of the lowest ones' absorption can show at 0.5 eV.", "The free electrons' plasma energy is 4.01 eV (4.8 at 47° from a, 3.7 along b and 3.4 at 18° from c). The plasmon is given for light polarised in the direction in which the crystal conducts best. That polarisation's ε₁ first rises through zero at 3.41 eV, but with an ε₂ of 7.5 that is too damped to count as a plasmon. The lowest zero that is sharp, or has little loss, is the plasmon at 11.98 eV.", "The transitions between bands give a mean ε₂ of 85 at 0.5 eV, 32 at 1 eV, 13 at 2 eV, 8.9 at 3 eV and 7.3 at 5 eV. For light polarised in the direction in which the crystal conducts best, their ε₂ is already over 1 at 0.3 eV, the lowest energy that is looked at, so no onset is given. A clear window, in which it stays under 1 just above the plasmon, is looked for only where the plasmon lies under 5 eV.", "At 633 nm (1.96 eV) the mean ε is −4.9 + 13i, so that −ε₁/ε₂ is 0.37, and a flat surface reflects 55%, as a mean over polarisations. By axis, ε is −10 + 15i at 50° from a, −2.6 + 13i along b and −2.0 + 12i at 20° from c. With the polarisation, the reflectance runs from 49 to 66%, a contrast of 17 points.", "It reflects 44% at 450 nm, 51% at 550 nm and 56% at 650 nm. In daylight that is a lightness L* of 77, with a* = 1 (red is positive and green negative) and b* = 8 (yellow is positive and blue negative), for a chroma of 8.", "An opaque piece absorbs 40% of sunlight (AM1.5G), and a free film 10 nm thick, with its ε averaged over directions, would pass 36% of daylight.", "A sphere of it in water, far smaller than the wavelength, has a cross-section for absorption, in μm² for each μm³, of 23 from 400 to 700 nm and 6.2 from 700 to 1350 nm, as means over photon energy. It has no strong, clear peak between 0.5 and 5 eV, but rises to 73 by 5 eV. The sphere's plasmon needs ε₁ near −3.5 and a small ε₂.", "From 800 to 2500 nm the transitions between bands give a mean ε₂ of 38. Within that range their ε₂ is 85 at 0.5 eV, 49 at 0.75 eV, 32 at 1 eV, 23 at 1.25 eV and 18 at 1.5 eV.", "From 2.28 eV to 3.40 eV, ε₁ is negative for one polarisation and positive for another, and that is the widest of several such stretches. But to count as hyperbolic it has to be larger in size than ε₂ in both, and no such range is 0.05 eV wide. Within that stretch it comes nearest at 3.05 eV, where ε is −1.7 + 7.0i at 49° from a and 2.3 + 10i at 20° from c.", "These values are from the mean of the spectra on several k-meshes, whose plasma energies are 4.0, 4.0 and 4.1 eV."]}], "notes_on_the_results": {"notes": ["The free electrons' plasma energy is 4.11 eV (4.9 at 51° from a, 3.8 along b and 3.4 at 21° from c). The plasmon is given for light polarised in the direction in which the crystal conducts best. That polarisation's ε₁ first rises through zero at 3.30 eV, but with an ε₂ of 7.0 that is too damped to count as a plasmon. The lowest zero that is sharp, or has little loss, is the plasmon at 11.99 eV.", "For light polarised in the direction in which the crystal conducts best, the ε₂ of the transitions between bands is already over 1 at 0.3 eV, the lowest energy that is looked at, so no onset is given. A clear window, in which it stays under 1 just above the plasmon, is looked for only where the plasmon lies under 5 eV.", "At 633 nm, by axis, ε is −11 + 15i at 50° from a, −2.3 + 13i along b and −1.5 + 12i at 21° from c. Depending on the polarisation, the reflectance runs from 48 to 66%, a contrast of 18 points.", "The absorption of a small sphere of it in water has no strong, clear peak between 0.5 and 5 eV, but rises to 73 μm² per μm³ by 5 eV. The sphere's plasmon needs ε₁ near −3.5 and a small ε₂.", "From 2.15 eV to 3.30 eV, ε₁ is negative for one polarisation and positive for another, and that is the widest of several such stretches. But to count as hyperbolic it has to be larger in size than ε₂ in both, and no such range is 0.05 eV wide. Within that stretch it comes nearest at 3.03 eV, where ε is −1.7 + 6.7i at 49° from a and 2.5 + 9.9i at 19° from c."]}, "run_times": {"this_property": ["Our DFT code, r²SCAN single point with independent-particle optics (9 atoms, 375 k-points, 134 bands, k·p interpolation between the k-points): 2.7 min on 4 vCPUs (AMD EPYC)."]}}